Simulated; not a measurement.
{"series": "On NiCl₂(10-14) with one added NiCl₂ unit, one Ni atom takes one hfac after another", "what_changes": "their number", "about": "These values are gathered from the members' own records, and the series may have further members that aren't given here. A pair of members is compared in the methods that have both. The methods disagree on it if two put it in opposite orders, each by more than any stated margin, and it's otherwise too close to tell if one is within that margin. Signs are counted likewise. A percentage is null where the mean size is within the margin. Agreement between methods doesn't show that they're right.", "quantities": [{"quantity": "the energy to take up the last ligand from its acid, in eV", "methods_and_checks": ["A model of a step in thermal atomic layer etching. Materials and reagents are varied systematically, so this pair needn't be a known or workable etch. Each value is the energy of its equation's right side less the left, so a large positive one is a very unfavourable step. What isn't in square brackets is a gas. Each gas is the one written molecule, though some would condense or form dimers, as those of Al and Ga do strongly. Plane-wave PAW DFT, with no zero-point terms. Learned potentials proposed the structures, r²SCAN+rVV10 converged them, and any other method is a single point on those. RPBE has no dispersion term, so can put a state that dispersion binds, as it does a large adsorbed molecule, far too high. This sort missed our check against the temperatures at which chlorosilanes and TiCl₄ begin to etch fluoride powders, which tests only an order. Over 17 cases, the energy of an atom's whole removal from one flat face in r²SCAN+rVV10 put 28 of 38 like pairs (74%) in the measured order, where the mark was 75% and chance gives 50%. Those cases rest on seven slabs, and no other ligand or sort of surface was tested. With two or more ligands on the atom, one search alone can miss a far lower form. "], "members": [{"member": "1", "note": "[surface] + Hhfac → [Ni with 1 hfac] + HCl. It starts from a rebuilt surface, 0.07 eV below the prepared one in r²SCAN+rVV10, in which the Ni atom has moved 2.9 Å and has 4 Cl as neighbours. hfac is hexafluoroacetylacetonate. HSE06-D3(BJ), RPBE and rev-vdW-DF2 are less sure here.", "r²SCAN+rVV10": -0.68, "HSE06-D3(BJ)": -0.53, "rev-vdW-DF2": -0.49, "RPBE": 0.3, "ωB97M-V": -0.74}, {"member": "2", "note": "[Ni with 1 hfac] + Hhfac → [Ni with 2 hfac] + HCl. It starts from a rebuilt surface, 0.07 eV below the prepared one in r²SCAN+rVV10, in which the Ni atom has moved 2.9 Å and has 4 Cl as neighbours. hfac is hexafluoroacetylacetonate. HSE06-D3(BJ) and rev-vdW-DF2 are less sure here. Its own record lists a doubt.", "HSE06-D3(BJ)": -0.07, "rev-vdW-DF2": -0.06, "RPBE": 0.57, "ωB97M-V": -0.39}]}, {"quantity": "the energy for the atom to leave with its ligands, in eV", "methods_and_checks": ["A model of a step in thermal atomic layer etching. Materials and reagents are varied systematically, so this pair needn't be a known or workable etch. Each value is the energy of its equation's right side less the left, so a large positive one is a very unfavourable step. What isn't in square brackets is a gas. Each gas is the one written molecule, though some would condense or form dimers, as those of Al and Ga do strongly. Plane-wave PAW DFT, with no zero-point terms. Learned potentials proposed the structures, r²SCAN+rVV10 converged them, and any other method is a single point on those. RPBE has no dispersion term, so can put a state that dispersion binds, as it does a large adsorbed molecule, far too high. This sort missed our check against the temperatures at which chlorosilanes and TiCl₄ begin to etch fluoride powders, which tests only an order. Over 17 cases, the energy of an atom's whole removal from one flat face in r²SCAN+rVV10 put 28 of 38 like pairs (74%) in the measured order, where the mark was 75% and chance gives 50%. Those cases rest on seven slabs, and no other ligand or sort of surface was tested. With two or more ligands on the atom, one search alone can miss a far lower form. "], "members": [{"member": "1", "note": "[Ni with 1 hfac] → [vacancy] + NiCl(hfac). It starts from a rebuilt surface, 0.07 eV below the prepared one in r²SCAN+rVV10, in which the Ni atom has moved 2.9 Å and has 4 Cl as neighbours. HSE06-D3(BJ) and rev-vdW-DF2 are less sure here.", "r²SCAN+rVV10": 1.93, "HSE06-D3(BJ)": 1.75, "rev-vdW-DF2": 1.41, "RPBE": -0.14, "ωB97M-V": 1.96}, {"member": "2", "note": "[Ni with 2 hfac] → [vacancy] + Ni(hfac)₂. It starts from a rebuilt surface, 0.07 eV below the prepared one in r²SCAN+rVV10, in which the Ni atom has moved 2.9 Å and has 4 Cl as neighbours. In r²SCAN+rVV10 another spin of Ni(hfac)₂ lies within 0.3 eV, which the other methods didn't calculate and may prefer. The Ni ion's spin changes, on which methods differ much. rev-vdW-DF2 is less sure here. Its own record lists a doubt.", "r²SCAN+rVV10": 1.64, "HSE06-D3(BJ)": 1.56, "rev-vdW-DF2": 0.51, "RPBE": -1.21, "ωB97M-V": 1.99}], "agreement": {"margin": 0.03, "all methods but RPBE": {"on_each_member's_sign": {"agree": 2, "disagree": 0}, "on_each_pair's_order": {"agree": 0, "disagree": 0, "too_close_to_tell": 1}}, "all methods": {"on_each_member's_sign": {"agree": 0, "disagree": 2}, "on_each_pair's_order": {"agree": 0, "disagree": 0, "too_close_to_tell": 1}}, "HSE06-D3(BJ) against r²SCAN+rVV10": {"on_each_member's_sign": {"agree": 2, "disagree": 0}, "on_each_pair's_order": {"agree": 1, "disagree": 0}, "mean_difference": -0.13, "mean_absolute_difference_as_percent_of_the_mean_size": 7.3, "mean_absolute_difference_in_changes_between_members_as_percent_of_their_mean_size": 34.5}, "rev-vdW-DF2 against r²SCAN+rVV10": {"on_each_member's_sign": {"agree": 2, "disagree": 0}, "on_each_pair's_order": {"agree": 1, "disagree": 0}, "mean_difference": -0.825, "mean_absolute_difference_as_percent_of_the_mean_size": 46.2, "mean_absolute_difference_in_changes_between_members_as_percent_of_their_mean_size": 210.3}, "ωB97M-V against r²SCAN+rVV10": {"on_each_member's_sign": {"agree": 2, "disagree": 0}, "on_each_pair's_order": {"agree": 0, "disagree": 0, "too_close_to_tell": 1}, "mean_difference": 0.19, "mean_absolute_difference_as_percent_of_the_mean_size": 10.6, "mean_absolute_difference_in_changes_between_members_as_percent_of_their_mean_size": 110.3}, "RPBE against r²SCAN+rVV10": {"on_each_member's_sign": {"agree": 0, "disagree": 2}, "on_each_pair's_order": {"agree": 1, "disagree": 0}, "mean_difference": -2.46, "mean_absolute_difference_as_percent_of_the_mean_size": 137.8, "mean_absolute_difference_in_changes_between_members_as_percent_of_their_mean_size": 269.0}}}, {"quantity": "the energy of the whole removal from this site, in eV", "methods_and_checks": ["A model of a step in thermal atomic layer etching. Materials and reagents are varied systematically, so this pair needn't be a known or workable etch. Each value is the energy of its equation's right side less the left, so a large positive one is a very unfavourable step. What isn't in square brackets is a gas. Each gas is the one written molecule, though some would condense or form dimers, as those of Al and Ga do strongly. Plane-wave PAW DFT, with no zero-point terms. Learned potentials proposed the structures, r²SCAN+rVV10 converged them, and any other method is a single point on those. RPBE has no dispersion term, so can put a state that dispersion binds, as it does a large adsorbed molecule, far too high. This sort missed our check against the temperatures at which chlorosilanes and TiCl₄ begin to etch fluoride powders, which tests only an order. Over 17 cases, the energy of an atom's whole removal from one flat face in r²SCAN+rVV10 put 28 of 38 like pairs (74%) in the measured order, where the mark was 75% and chance gives 50%. Those cases rest on seven slabs, and no other ligand or sort of surface was tested. With two or more ligands on the atom, one search alone can miss a far lower form. "], "members": [{"member": "1", "note": "[surface] + Hhfac → [vacancy] + NiCl(hfac) + HCl. It starts from a rebuilt surface, 0.07 eV below the prepared one in r²SCAN+rVV10, in which the Ni atom has moved 2.9 Å and has 4 Cl as neighbours. RPBE and rev-vdW-DF2 are less sure here.", "r²SCAN+rVV10": 1.25, "HSE06-D3(BJ)": 1.21, "rev-vdW-DF2": 0.92, "ωB97M-V": 1.22}, {"member": "2", "note": "[surface] + 2 Hhfac → [vacancy] + Ni(hfac)₂ + 2 HCl. It starts from a rebuilt surface, 0.07 eV below the prepared one in r²SCAN+rVV10, in which the Ni atom has moved 2.9 Å and has 4 Cl as neighbours. In r²SCAN+rVV10 another spin of Ni(hfac)₂ lies within 0.3 eV, which the other methods didn't calculate and may prefer. The Ni ion's spin changes, on which methods differ much. RPBE and rev-vdW-DF2 are less sure here. Its own record lists a doubt.", "r²SCAN+rVV10": 0.61, "HSE06-D3(BJ)": 0.96, "rev-vdW-DF2": -0.04, "ωB97M-V": 0.86}]}, {"quantity": "the energy of the whole removal from the bulk crystal, in eV", "methods_and_checks": ["A model of a step in thermal atomic layer etching. Materials and reagents are varied systematically, so this pair needn't be a known or workable etch. Each value is the energy of its equation's right side less the left, so a large positive one is a very unfavourable step. What isn't in square brackets is a gas. Each gas is the one written molecule, though some would condense or form dimers, as those of Al and Ga do strongly. Plane-wave PAW DFT, with no zero-point terms. Learned potentials proposed the structures, r²SCAN+rVV10 converged them, and any other method is a single point on those. RPBE has no dispersion term, so can put a state that dispersion binds, as it does a large adsorbed molecule, far too high. This sort missed our check against the temperatures at which chlorosilanes and TiCl₄ begin to etch fluoride powders, which tests only an order. Over 17 cases, the energy of an atom's whole removal from one flat face in r²SCAN+rVV10 put 28 of 38 like pairs (74%) in the measured order, where the mark was 75% and chance gives 50%. Those cases rest on seven slabs, and no other ligand or sort of surface was tested. With two or more ligands on the atom, one search alone can miss a far lower form. "], "members": [{"member": "1", "note": "[Ni's share of the crystal] + Hhfac → NiCl(hfac) + HCl.", "r²SCAN+rVV10": 2.32, "HSE06-D3(BJ)": 2.33, "rev-vdW-DF2": 1.92, "RPBE": 0.92, "ωB97M-V": 2.34}, {"member": "2", "note": "[Ni's share of the crystal] + 2 Hhfac → Ni(hfac)₂ + 2 HCl. In r²SCAN+rVV10 another spin of Ni(hfac)₂ lies within 0.3 eV, which the other methods didn't calculate and may prefer. The Ni ion's spin changes, on which methods differ much. Its own record lists a doubt.", "r²SCAN+rVV10": 1.68, "HSE06-D3(BJ)": 2.08, "rev-vdW-DF2": 0.96, "RPBE": 0.42, "ωB97M-V": 1.99}], "agreement": {"margin": 0.03, "all methods but RPBE": {"on_each_member's_sign": {"agree": 2, "disagree": 0}, "on_each_pair's_order": {"agree": 1, "disagree": 0}}, "all methods": {"on_each_member's_sign": {"agree": 2, "disagree": 0}, "on_each_pair's_order": {"agree": 1, "disagree": 0}}, "HSE06-D3(BJ) against r²SCAN+rVV10": {"on_each_member's_sign": {"agree": 2, "disagree": 0}, "on_each_pair's_order": {"agree": 1, "disagree": 0}, "mean_difference": 0.205, "mean_absolute_difference_as_percent_of_the_mean_size": 10.3, "mean_absolute_difference_in_changes_between_members_as_percent_of_their_mean_size": 60.9}, "rev-vdW-DF2 against r²SCAN+rVV10": {"on_each_member's_sign": {"agree": 2, "disagree": 0}, "on_each_pair's_order": {"agree": 1, "disagree": 0}, "mean_difference": -0.56, "mean_absolute_difference_as_percent_of_the_mean_size": 28.0, "mean_absolute_difference_in_changes_between_members_as_percent_of_their_mean_size": 50.0}, "ωB97M-V against r²SCAN+rVV10": {"on_each_member's_sign": {"agree": 2, "disagree": 0}, "on_each_pair's_order": {"agree": 1, "disagree": 0}, "mean_difference": 0.165, "mean_absolute_difference_as_percent_of_the_mean_size": 8.3, "mean_absolute_difference_in_changes_between_members_as_percent_of_their_mean_size": 45.3}, "RPBE against r²SCAN+rVV10": {"on_each_member's_sign": {"agree": 2, "disagree": 0}, "on_each_pair's_order": {"agree": 1, "disagree": 0}, "mean_difference": -1.33, "mean_absolute_difference_as_percent_of_the_mean_size": 66.5, "mean_absolute_difference_in_changes_between_members_as_percent_of_their_mean_size": 21.9}}}]}